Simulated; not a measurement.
{"title": "GeCl₂ leaving (*Ge)₂GeCl₂, on Ge(100)-(2×1), with one Cl on each dimer atom (after 1 HCl)", "sort": "desorption of a product", "process": "chemical etching, by neutral molecules or atoms in a vacuum, with no ions, light or solvent", "equation": "(*Ge)₂GeCl₂ → the surface without it + GeCl₂(g)", "notation": "A star marks an atom that is bound to the rest of the solid, a dot a dangling bond, and (g) one molecule or atom in the gas.", "surface": "Ge(100)-(2×1), with one Cl on each dimer atom. The surface had already been through (*Ge)₂(*GeCl)GeCl + HCl(g) → (*Ge)₂GeCl₂ + *GeHCl. Each earlier step gave the lowest such product that a search found, whatever its barrier.", "series": [{"series": "A surface atom desorbs with its end groups (the atom's end groups: Cl₂; the atom's bonds to the solid: 2; the earlier steps: 1 × HCl; what leaves with it: Cl₂)", "what_changes": "the surface and its site", "here": "Ge(100)-(2×1), with one Cl on each dimer atom; site 1; (*Ge)₂GeCl₂"}, {"series": "A surface atom desorbs with its end groups (the surface: Ge(100)-(2×1), with one X on each dimer atom; the site: 1; the atom's end groups: X₂; the atom's bonds to the solid: 2; the earlier steps: 1 × HX; what leaves with it: X₂)", "what_changes": "the halogen X", "here": "Cl"}], "method": {"slab": "The slab was cut from the bulk crystal, with 7 atomic layers and an H-capped back. The lowest 2 layers and their H are held. For this record DFT relaxed all but the 32 held atoms of the slab's 82 (Ge₅₆H₁₇Cl₉), in a periodic cell of 11.31 by 11.31 Å at 90° (1.28 nm²) that is 27.5 Å high.", "dft": "Plane-wave PAW DFT, with a cutoff of 510 eV (around which the plane waves fade out), a 2×2 mesh of k-points shifted from Γ by 0.5 and 0.5 of a step, Gaussian smearing of 0.01 eV and a dipole correction. Each gas is one molecule in a box, at the same cutoff. Structures were converged on r²SCAN+rVV10's own forces, to 0.03 eV/Å unless a doubt says otherwise, by our optimiser, in which a learned potential only chooses the next point. Each energy is then a single point with a search for lower electronic states, magnetic ones included. The values in HSE06-D3(BJ), rev-vdW-DF2, RPBE and ωB97M-V are such single points on r²SCAN+rVV10's structures, and not those methods' own minima or saddles. RPBE has no dispersion term, so can put a state that dispersion binds, as it does a large adsorbed molecule, far too high.", "search": "Paths were searched with the potential PET-MAD (PET-MAD-S 1.6, learned from r²SCAN without spin), with D3(BJ) added. From 2 choices of reacting atoms it relaxed 105 poses with the bonds half made, tried to climb from 15 of them to saddles, and drove the bonds from 10 other starts, and found 20 paths, repeats included. The choices were of these sorts: directly; with its two neighbours drawn together. 8 of the lowest paths were then tried in DFT. The record gives the lowest, preferring those without side reactions. Each saddle has a negative curvature in DFT, and was followed down on both sides. A lower path, or another reaction altogether, may exist. Beside those counts, a second search from 32 new starts, with another learned potential, offered DFT two further paths. The lowest product was also sought by a second search, from new starts.", "clusters": "A value “on a cluster” is the slab's in HSE06-D3(BJ), plus the named method's less HSE06-D3(BJ)'s on H17Cl3Ge12, which is cut from each structure around the reacting atoms, with H on its 17 cut bonds. A gas is its own cluster. Those runs are the DFT code's, all-electron and scalar-relativistic, with the functionals in x2c-TZVPPall with added diffuse functions, and with no counterpoise correction. Whatever the cluster leaves out, such as most of a molecule's binding by dispersion, stays the hybrid's. As a test of the cut, the change from r²SCAN+rVV10 to HSE06-D3(BJ) in the barrier differs by 0.08 eV between cluster and slab, or 5% of that value.", "zero_point_terms": "They are harmonic, from the vibrations of 11 atoms at and around the reacting bonds, with all the others held."}, "known_errors": ["Against seven measured activation energies of eliminations from silanes, halodisilanes and germanes in the gas, r²SCAN+rVV10 with zero-point terms was off by 0.18 eV on average (8%), and missed our mark on the changes between like reactions (0.28 eV off, or about 100% of their mean size). On those molecules ωB97M-V (7%) and CCSD(T) (5%) met our marks. Taking SiF₂, SiCl₂, GeCl₂ or GeBr₂ out of a whole dimer on a perfect (100) terrace needed about twice the energy that their measured desorption temperatures imply (2.1 eV or 93% more, for an assumed prefactor of 10¹⁴ per second), which missed our mark, so a real face probably loses them by another route.", "In a random 44 steps with a whole barrier, a harder search from another seed moved that by a mean 0.04 eV (3%), and lowered no highest saddle by over 0.05 eV, but in two it found only a barrier 0.3 or 0.5 eV (5 or 48%) higher. Of eight with a partial or stray path, it lowered one by 1.05 eV (75% of those barriers' mean). Of 11 with no barrier, it gave a saddle in one. ", "Energies are electronic ones, extrapolated to no smearing, with no zero-point, thermal or entropy terms and no spin–orbit coupling. They hold for this slab and coverage, and the slab's size wasn't varied for this case.", "A surface that earlier steps prepared may not be in its lowest form. "], "doubts": ["Some of these results are doubtful; see the notes after them."], "reacting_bonds": {"mechanism_searched": "The reacting Ge atom and its Cl₂ are drawn away from every atom that holds them.", "site_and_mechanism": "with its two neighbours drawn together", "bonds_to_break": ["Ge49–Ge41", "Ge49–Ge42"], "pairs_that_the_search_drew_together": ["Ge41–Ge42"]}, "outcome": "Two saddles were found on the path. The step's largest rise is from the surface before the step to the products apart.", "values": [{"quantity": "barrier", "definition": "The energy of saddle 2 less that of the surface before the step. It's the path's largest rise from a minimum to a later saddle. Each method takes its own largest such value, among the sound states that it calculated, so in rev-vdW-DF2 and RPBE it's from the surface before the step to saddle 1.", "eV": {"r²SCAN+rVV10": 1.48, "HSE06-D3(BJ)": 1.59, "rev-vdW-DF2": 0.78, "RPBE": 0.89, "ωB97M-V on a cluster": 1.66}, "agreement": "The slab's 3 methods with dispersion span 0.81 eV, or 55% of r²SCAN+rVV10's value.", "zero_point_term_to_add_eV": {"r²SCAN+rVV10": -0.06}}, {"quantity": "reverse barrier", "definition": "The energy of saddle 1 less that of intermediate 1. It's the largest such rise on the way back from the path's end. Each method takes its own largest such value, among the sound states that it calculated, so in RPBE it's from the path's end to saddle 1.", "eV": {"HSE06-D3(BJ)": 0.73, "rev-vdW-DF2": 0.44, "RPBE": 0.84, "ωB97M-V on a cluster": 1.04}, "zero_point_term_to_add_eV": {"r²SCAN+rVV10": -0.02}}, {"quantity": "largest rise", "definition": "Each method's own largest rise from one state to a later one, between the reactants and the products, among the states that it calculated. In r²SCAN+rVV10 it's from the surface before the step to the products apart.", "eV": {"r²SCAN+rVV10": 1.83, "HSE06-D3(BJ)": 2.12, "rev-vdW-DF2": 1.06, "RPBE": 0.89, "ωB97M-V on a cluster": 2.09}, "agreement": "The slab's 3 methods with dispersion span 1.06 eV, or 58% of r²SCAN+rVV10's value.", "zero_point_term_to_add_eV": {"r²SCAN+rVV10": -0.07}}, {"quantity": "reaction energy", "definition": "The energy of the products apart less that of the surface before the step. It's negative where the step releases energy. The surface after is the lowest of 2 relaxed forms.", "eV": {"r²SCAN+rVV10": 1.83, "HSE06-D3(BJ)": 2.12, "rev-vdW-DF2": 1.06, "RPBE": -0.1, "ωB97M-V on a cluster": 2.09}, "agreement": "The slab's 3 methods with dispersion agree on the sign, and span 1.06 eV, or 58% of r²SCAN+rVV10's value. RPBE, without dispersion, has the opposite sign to r²SCAN+rVV10.", "zero_point_term_to_add_eV": {"r²SCAN+rVV10": -0.07}}, {"quantity": "reaction energy before anything leaves", "definition": "The energy of the path's end less that of the surface before the step. In r²SCAN+rVV10 the path's end lies 0.11 eV above the lowest adsorbed product found.", "eV": {"r²SCAN+rVV10": 1.19, "HSE06-D3(BJ)": 1.34, "rev-vdW-DF2": 0.44, "RPBE": 0.05, "ωB97M-V on a cluster": 1.39}, "agreement": "The slab's 3 methods with dispersion agree on the sign, and span 0.90 eV, or 76% of r²SCAN+rVV10's value. RPBE, without dispersion, has the same sign as r²SCAN+rVV10.", "zero_point_term_to_add_eV": {"r²SCAN+rVV10": -0.05}}, {"quantity": "desorption energy of what leaves", "definition": "The energy of the products apart less that of the path's end. It includes the surface's relaxation afterwards, and no barrier to it was searched for. In r²SCAN+rVV10 the path's end lies 0.11 eV above the lowest adsorbed product found.", "eV": {"HSE06-D3(BJ)": 0.77, "rev-vdW-DF2": 0.62, "RPBE": -0.15, "ωB97M-V on a cluster": 0.71}, "zero_point_term_to_add_eV": {"r²SCAN+rVV10": -0.02}}, {"quantity": "reaction energy to the lowest adsorbed product found", "definition": "The energy of a lower form of the path's end less that of the surface before the step. DFT had met it in this case's searches, and relaxed it again, but no path to it is given. The atoms that are to leave lie up to 3.2 Å from their places at the path's end, and the others up to 0.2 Å. No bond's length differs by over 15%. r²SCAN+rVV10 chose this adsorbed product, and in RPBE the path's end lies below it.", "eV": {"r²SCAN+rVV10": 1.09, "HSE06-D3(BJ)": 1.24, "rev-vdW-DF2": 0.4}, "zero_point_term_to_add_eV": {"r²SCAN+rVV10": -0.05}}, {"quantity": "desorption energy from the lowest adsorbed product found", "definition": "The energy of the products apart less that of this adsorbed product. It includes the surface's relaxation afterwards, and no barrier to it was searched for. It ends at the path's own surface after the step. r²SCAN+rVV10 chose this adsorbed product, and in RPBE the path's end lies below it.", "eV": {"r²SCAN+rVV10": 0.75, "HSE06-D3(BJ)": 0.88, "rev-vdW-DF2": 0.66}, "zero_point_term_to_add_eV": {"r²SCAN+rVV10": -0.02}}], "rate_constants": {"about": "log₁₀ of rates in s⁻¹ over one saddle at one site, by harmonic transition-state theory. Each takes its method's energies, and r²SCAN+rVV10's quantum vibrations of the atoms that the zero-point terms cover, with those under 50 cm⁻¹ raised to that. The spread is that of the methods with dispersion. It isn't the whole error, since tunnelling, other paths, anharmonic motion and the other atoms' entropy are left out. None is given where a barrier is too low for the theory, or from a molecule that the method binds by under 3kT. They haven't been checked against measurements, and aren't rates of growth or etching.", "tables": [{"of": "From the surface before the step over saddle 2. The products lie above this saddle, so the whole step can be far slower. In RPBE another of the path's rises is larger, so there the step can be slower than this.", "rates": [{"celsius": 25, "log10_per_second": {"r²SCAN+rVV10": -10.3, "HSE06-D3(BJ)": -12.1, "rev-vdW-DF2": 2.0, "RPBE": 6.2, "ωB97M-V on a cluster": -13.2}, "spread_in_decades": 15.2}, {"celsius": 250, "log10_per_second": {"r²SCAN+rVV10": 0.4, "HSE06-D3(BJ)": -0.6, "rev-vdW-DF2": 7.4, "RPBE": 9.8, "ωB97M-V on a cluster": -1.3}, "spread_in_decades": 8.7}, {"celsius": 600, "log10_per_second": {"r²SCAN+rVV10": 6.1, "HSE06-D3(BJ)": 5.5, "rev-vdW-DF2": 10.3, "RPBE": 11.7, "ωB97M-V on a cluster": 5.1}, "spread_in_decades": 5.2}]}, {"of": "Backwards from intermediate 1 over saddle 1.", "rates": [{"celsius": 25, "log10_per_second": {"r²SCAN+rVV10": 2.1, "HSE06-D3(BJ)": 0.6, "rev-vdW-DF2": 5.4, "RPBE": null, "ωB97M-V on a cluster": -4.7}, "spread_in_decades": 10.1}, {"celsius": 250, "log10_per_second": {"r²SCAN+rVV10": 6.7, "HSE06-D3(BJ)": 5.8, "rev-vdW-DF2": 8.6, "RPBE": null, "ωB97M-V on a cluster": 2.8}, "spread_in_decades": 5.8}, {"celsius": 600, "log10_per_second": {"r²SCAN+rVV10": 9.2, "HSE06-D3(BJ)": 8.6, "rev-vdW-DF2": 10.3, "RPBE": null, "ωB97M-V on a cluster": 6.8}, "spread_in_decades": 3.5}]}]}, "notes": ["A separate search over sites and conformers found no product of this equation alone that lies more than 0.05 eV below this path's.", "HSE06-D3(BJ)'s values, and those on a cluster that build on them, are less sure, since the program warned of saddle 1 and the path's end (dispersion reference change)."], "states": {"about": "All of these are r²SCAN+rVV10's, unless a key names another method. An atom's number is its place in the cell, and a bonded neighbour is any atom within about 1.3 times the sum of the covalent radii, which at a saddle can be a mere contact. Energies count from the surface before the step, with any arriving gas far away. An imaginary wavenumber is from DFT's curvature along a direction that the optimiser's model gave, so its size is a lower limit. Bader's charges are left out where their basins were doubtful, and on a slab with covalent bonds between like atoms, where their signs can mislead. Löwdin's are on another scale, and are too positive by the electrons that their orbitals miss, as their mean shows. A slab's gap and edges are those of the whole thin slab at its k-points, surface states and underside included, so they aren't the material's own. Those points omit Γ, so they can overstate even the slab's gap, and serve only to compare states. Where a molecule has no bound empty level, its LUMO is a state of its box. The dipole is the whole cell's, and is positive where its positive end is on top.", "in_order": [{"state": "the surface before the step", "is": "a minimum", "energy_eV": 0.0, "lengths_Å": {"Ge49–Ge41": 2.46, "Ge49–Ge42": 2.46, "Ge41–Ge42": 4.02}, "bonded_neighbours_Å": {"Ge41": "Ge56 2.44, Ge36 2.46, Ge49 2.46, Ge33 2.48", "Ge42": "Ge50 2.44, Ge37 2.46, Ge49 2.46, Ge34 2.48", "Ge49": "Cl81 2.16, Cl73 2.18, Ge42 2.46, Ge41 2.46"}, "loewdin_charges_e": {"Ge41": -0.01, "Ge42": -0.01, "Ge49": 0.55, "mean of all atoms": 0.03}, "gap_eV": {"r²SCAN+rVV10": 1.32, "HSE06-D3(BJ)": 1.74}, "band_edges_from_the_vacuum_eV": {"r²SCAN+rVV10": {"highest_filled": -6.43, "lowest_empty": -5.11}, "HSE06-D3(BJ)": {"highest_filled": -6.69, "lowest_empty": -4.95}}, "dipole_e_Å": -1.15}, {"state": "the path's start", "is": "a minimum", "energy_eV": 0.0, "lengths_Å": {"Ge49–Ge41": 2.46, "Ge49–Ge42": 2.46, "Ge41–Ge42": 4.03}}, {"state": "saddle 1", "is": "a saddle", "energy_eV": 1.33, "lengths_Å": {"Ge49–Ge41": 2.85, "Ge49–Ge42": 3.07, "Ge41–Ge42": 3.57}, "imaginary_wavenumber_per_cm": 80, "bonded_neighbours_Å": {"Ge41": "Ge33 2.45, Ge36 2.47, Ge56 2.51, Ge49 2.85", "Ge42": "Ge37 2.47, Ge34 2.50, Ge50 2.54", "Ge49": "Cl81 2.18, Cl73 2.25, Ge41 2.85"}, "loewdin_charges_e": {"Ge41": 0.08, "Ge42": -0.03, "Ge49": 0.45, "mean of all atoms": 0.03}, "gap_eV": {"r²SCAN+rVV10": 0.4, "HSE06-D3(BJ)": 0.7}, "dipole_e_Å": -1.13}, {"state": "intermediate 1", "is": "a minimum", "energy_eV": 0.69, "lengths_Å": {"Ge49–Ge41": 2.63, "Ge49–Ge42": 4.48, "Ge41–Ge42": 4.08}, "bonded_neighbours_Å": {"Ge41": "Ge56 2.45, Ge36 2.47, Ge33 2.48, Ge49 2.63", "Ge42": "Cl73 2.29, Ge34 2.45, Ge50 2.45, Ge37 2.49", "Ge49": "Cl81 2.20, Cl73 2.57, Ge41 2.63"}, "loewdin_charges_e": {"Ge41": -0.12, "Ge42": 0.24, "Ge49": 0.44, "mean of all atoms": 0.03}, "gap_eV": {"r²SCAN+rVV10": 1.36, "HSE06-D3(BJ)": 1.75}, "dipole_e_Å": -1.07, "other_bonds_since_the_reactants": "Ge42–Cl73 formed"}, {"state": "saddle 2", "is": "a saddle", "energy_eV": 1.48, "lengths_Å": {"Ge49–Ge41": 3.87, "Ge49–Ge42": 4.77, "Ge41–Ge42": 3.17}, "imaginary_wavenumber_per_cm": 43, "bonded_neighbours_Å": {"Ge41": "Ge36 2.48, Ge33 2.49, Ge56 2.62", "Ge42": "Ge37 2.47, Ge34 2.49, Ge50 2.59", "Ge49": "Cl81 2.20, Cl73 2.21"}, "loewdin_charges_e": {"Ge41": -0.04, "Ge42": 0.06, "Ge49": 0.58, "mean of all atoms": 0.03}, "gap_eV": {"r²SCAN+rVV10": 0.33, "HSE06-D3(BJ)": 0.61}, "dipole_e_Å": -1.0}, {"state": "the path's end", "is": "a minimum", "energy_eV": 1.19, "lengths_Å": {"Ge49–Ge41": 4.77, "Ge49–Ge42": 5.78, "Ge41–Ge42": 3.05}, "bonded_neighbours_Å": {"Ge41": "Ge36 2.48, Ge33 2.49, Ge56 2.59, Ge42 3.05", "Ge42": "Ge37 2.46, Ge34 2.49, Ge50 2.59, Ge41 3.05", "Ge49": "Cl81 2.20, Cl73 2.26, Cl80 2.71"}, "loewdin_charges_e": {"Ge41": 0.08, "Ge42": 0.03, "Ge49": 0.56, "mean of all atoms": 0.03}, "gap_eV": {"r²SCAN+rVV10": 0.45, "HSE06-D3(BJ)": 0.76}, "dipole_e_Å": -0.92, "other_bonds_since_the_reactants": "Ge49–Cl80 formed"}, {"state": "the surface after the step", "is": "a minimum", "lengths_Å": {"Ge41–Ge42": 3.11}, "bonded_neighbours_Å": {"Ge41": "Ge36 2.47, Ge33 2.49, Ge56 2.58", "Ge42": "Ge37 2.47, Ge34 2.49, Ge50 2.58"}, "loewdin_charges_e": {"Ge41": 0.02, "Ge42": 0.02, "mean of all atoms": 0.03}, "gap_eV": {"r²SCAN+rVV10": 0.39, "HSE06-D3(BJ)": 0.69}, "band_edges_from_the_vacuum_eV": {"r²SCAN+rVV10": {"highest_filled": -6.41, "lowest_empty": -6.02}, "HSE06-D3(BJ)": {"highest_filled": -6.66, "lowest_empty": -5.96}}, "dipole_e_Å": -1.07}, {"state": "the leaving gas", "is": "a molecule of GeCl₂", "bonded_neighbours_Å": {"Ge49": "Cl73 2.18, Cl81 2.18"}, "loewdin_charges_e": {"Ge49": 0.61, "mean of all atoms": 0.05}, "homo_lumo_gap_eV": {"r²SCAN+rVV10": 3.62, "HSE06-D3(BJ)": 4.37}}]}, "structures": {"about": "Positions in Å of the reacting groups and the atoms that hold them, with the vacuum along +z. The minima and saddles are r²SCAN+rVV10's. The slab is periodic in its plane, so two bonded atoms may be printed a cell apart.", "the path's start": "Ge33 2.82 5.67 12.73; Ge34 5.64 8.49 12.73; Ge36 5.69 2.84 12.51; Ge37 8.47 5.62 12.51; Ge41 4.30 4.16 14.04; Ge42 7.15 7.01 14.04; Ge49 5.68 5.63 15.46; Ge50 9.02 7.97 15.28; Ge56 3.34 2.29 15.28; Cl73 4.22 7.09 16.14; Cl80 2.81 2.83 17.29; Cl81 6.29 5.00 17.43", "saddle 1": "Ge33 2.81 5.70 12.62; Ge34 5.70 8.44 12.77; Ge36 5.71 2.90 12.48; Ge37 8.42 5.65 12.49; Ge41 4.32 4.30 13.96; Ge42 6.92 6.74 14.13; Ge49 4.71 6.09 16.15; Ge50 8.92 7.81 15.28; Ge56 3.39 2.37 15.27; Cl73 5.54 8.15 16.51; Cl80 2.79 2.88 17.27; Cl81 5.81 5.01 17.70", "saddle 2": "Ge33 2.87 5.64 12.70; Ge34 5.66 8.45 12.70; Ge36 5.67 2.91 12.52; Ge37 8.42 5.63 12.49; Ge41 4.61 4.51 14.10; Ge42 6.86 6.75 14.05; Ge49 4.49 5.22 17.90; Ge50 8.88 7.83 15.26; Ge56 3.48 2.44 15.23; Cl73 6.07 6.69 17.41; Cl80 2.61 2.63 17.21; Cl81 5.83 3.54 18.38", "the path's end": "Ge33 2.86 5.67 12.70; Ge34 5.66 8.45 12.68; Ge36 5.70 2.89 12.47; Ge37 8.41 5.62 12.46; Ge41 4.64 4.52 14.00; Ge42 6.80 6.68 14.00; Ge49 4.41 4.46 18.77; Ge50 8.79 7.76 15.25; Ge56 3.55 2.49 15.19; Cl73 4.95 5.65 16.92; Cl80 2.88 2.76 17.30; Cl81 6.20 3.19 18.80"}, "notes_on_the_results": {"doubts": ["The layer is crowded, with a Cl of the reacting atom 3.04 Å from another atom's, and the energies include that strain or its relief.", "Another proposed path, which might be lower, came to nothing in DFT. What was to leave only moved into another bond."]}, "run_times": ["search for the lowest product with the learned potential PET-MAD and D3(BJ), 2 runs (82 atoms): 123 to 166 s each on 16 vCPUs (AMD EPYC, Intel Xeon).", "r²SCAN+rVV10 relaxation, with the learned potential PET-MAD choosing the steps, 9 runs (79 to 82 atoms): 46 to 574 s each on 16 vCPUs (AMD EPYC, AMD EPYC 9755, Intel Xeon, Intel Xeon 6975P-C).", "r²SCAN+rVV10 single point, with a search for lower electronic states, 15 runs (79 to 82 atoms): 80 to 692 s each on 16 vCPUs (AMD EPYC, AMD EPYC 9755, Intel Xeon, Intel Xeon 6975P-C).", "r²SCAN+rVV10 relaxation of a molecule in the DFT code, with the learned potential PET-MAD choosing the steps, 2 runs (2 to 3 atoms): 11 to 30 s each on 8 vCPUs (AMD EPYC, Intel Xeon).", "r²SCAN+rVV10 single point of a molecule in the DFT code, with a search for lower electronic states, 2 runs (2 to 3 atoms): 14 to 34 s each on 8 vCPUs (AMD EPYC, Intel Xeon).", "relaxations with the learned potential PET-MAD and D3(BJ) (82 atoms): 178 s on 8 vCPUs (AMD EPYC).", "search for the step's paths with the learned potential PET-MAD and D3(BJ) (82 atoms): 1,416 s on 16 vCPUs (Intel Xeon).", "starts for a second search with the learned potential PET-MAD and D3(BJ) (82 atoms): 175 s on 8 vCPUs (Intel Xeon).", "searches for saddles and their ends with a learned potential, and not DFT (82 atoms): 27 s on one shared H100.", "single points on a second search's paths with the learned potential PET-MAD and D3(BJ) (82 atoms): 44 s on 4 vCPUs (AMD EPYC).", "r²SCAN+rVV10 search for saddles and their ends in the DFT code, with the learned potential PET-MAD choosing the steps (82 atoms): 15,402 s on 16 vCPUs (AMD EPYC).", "first guesses at the step's saddles with the learned potential PET-MAD and D3(BJ) (82 atoms): 254 s on 16 vCPUs (AMD EPYC).", "relaxations with a learned potential, and not DFT (79 atoms): 6 s on one shared H100.", "checks of the proposed structures with the learned potential PET-MAD and D3(BJ) (82 atoms): 21 s on 8 vCPUs (Intel Xeon).", "rev-vdW-DF2 single point of a molecule in the DFT code, with a search for lower electronic states (3 atoms): 30 s on 8 vCPUs (Intel Xeon).", "RPBE single point of a molecule in the DFT code, with a search for lower electronic states (3 atoms): 17 s on 8 vCPUs (Intel Xeon).", "HSE06-D3(BJ) single point of a molecule in the DFT code, with a search for lower electronic states (3 atoms): 32 s on 8 vCPUs (Intel Xeon).", "rev-vdW-DF2 single point, with a search for lower electronic states, 3 runs (82 atoms): 104 to 310 s each on 16 vCPUs (AMD EPYC, AMD EPYC 9755, Intel Xeon).", "RPBE single point, with a search for lower electronic states, 3 runs (82 atoms): 62 to 240 s each on 16 vCPUs (AMD EPYC, AMD EPYC 9755, Intel Xeon).", "HSE06-D3(BJ) single point, with a search for lower electronic states, 2 runs (82 atoms): 23 to 25 s each on one H100.", "rev-vdW-DF2 single points on 4 structures in the DFT code, with a search for lower electronic states (82 atoms): 1,072 s on 16 vCPUs (Intel Xeon).", "RPBE single points on 4 structures in the DFT code, with a search for lower electronic states (82 atoms): 668 s on 16 vCPUs (Intel Xeon).", "HSE06-D3(BJ) single points on 4 structures in the DFT code, with a search for lower electronic states (82 atoms): 3,263 s on 16 vCPUs (AMD EPYC).", "r²SCAN+rVV10 force constants by finite differences in the DFT code, 7 runs (79 to 82 atoms): 809 to 2,792 s each on 16 vCPUs (AMD EPYC, AMD EPYC 9755, Intel Xeon).", "r²SCAN+rVV10 force constants by finite differences in the DFT code (3 atoms): 107 s on 8 vCPUs (Intel Xeon).", "HSE06-D3(BJ) single point, with a search for lower electronic states (82 atoms): 1,738 s on 16 vCPUs (Intel Xeon).", "ωB97M-V single point, with a search for lower electronic states (82 atoms): 5,558 s on 16 vCPUs (AMD EPYC 9755).", "single points of a molecule or a capped cluster in HSE06-D3(BJ), ωB97M-V, r²SCAN+rVV10, in a triple-zeta basis, in the DFT code, 6 runs (29 to 32 atoms): 35 to 93 s each on 16 vCPUs (AMD EPYC, Intel Xeon).", "single points of a molecule or a capped cluster in HSE06-D3(BJ), ωB97M-V, r²SCAN+rVV10, in a triple-zeta basis, in the DFT code (3 atoms): 11 s on 8 vCPUs (Intel Xeon)."]}